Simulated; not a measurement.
{"formula": "TlAgTe", "space_group": "Pnma", "property": "point defect", "of": {"defect": "N on Te's site"}, "method": {"name": "r²SCAN+rVV10 supercell at one k-point, searched from several starting structures in PBEsol, corrected for its size, and set against HSE06's band edges", "program": "VASP 6.6.1, with our DFT code for the band edges and the permittivity, and pydefect 0.10.1 for the correction", "known_error": "Twenty-four acceptors' levels were 0.26 eV from measured ones on average, and mostly too deep; formation energies were 0.5 eV off for Schottky and Frenkel pairs, nearly all in halides, and a like calculation of neutral oxygen vacancies was 0.8 eV off."}, "notes": ["Charges from +1 to −1 were calculated, in a supercell of 48 atoms whose images lie 11.7 Å apart. There, at one mean-value k-point, away from Γ, VASP relaxed eleven defect structures with PBEsol, and then, with r²SCAN+rVV10, the best at each charge that the defect held. A relaxation stops, often at its first step in the second functional, once it is predicted to gain under 4 meV more in the first or 8 meV in the second, and that gain is counted. One that runs out of steps may have up to 50 meV left. The size correction (after Kumagai and Oba) uses a static permittivity of 30 to 44 by axis.", "N₂ is taken as no richer than at 1000 K and 1 bar, and all else is at 0 K.", "The remaining notes are on the crystal's structure and ground state.", "r²SCAN+rVV10 puts Cu's and Ag's filled d levels too high, so such a compound's gap is typically 0.6 to 1.1 eV too narrow, and can close.", "With spin–orbit coupling a gap in r²SCAN+rVV10 is usually too narrow, so it needn't be nearer the real one than the gap without."], "caution": "Some of these results are doubtful; see the notes after them.", "values": {"host_band_gap_eV": 1.08, "stable_charges": [1, -1], "further_charges_may_be_stable": true, "transition_levels": [{"charges": "+1/-1", "above_valence_band_eV": 0.1, "below_conduction_band_eV": 0.98}], "formation_energy_with_fermi_level_at_valence_band_top_eV": {"+1": 4.51, "-1": 4.72}, "formation_energy_with_fermi_level_in_mid_gap_eV": 4.18, "growth_for_these_energies": {"favours_the_defect": "most", "chemical_potentials_from_elements_at_0_K_eV": {"N": -1.03, "Te": -0.42}, "in_equilibrium_with": ["elemental Ag", "N₂ gas at 1000 K and 1 bar", "solid Tl₃AgTe₂ from the Materials Project"]}}, "structure": {"cell": {"a": 8.696, "b": 4.885, "c": 7.823}, "sites": [["Tl", "4c", 0.0144, 0.25, 0.1761], ["Ag", "4c", 0.335, 0.25, 0.916], ["Te", "4c", 0.1842, 0.25, 0.6013]], "relaxed_in": "r²SCAN+rVV10", "starting_structure": "a measured one from the Crystallography Open Database"}, "ground_state": {"method": "r²SCAN+rVV10", "program": "our DFT code", "energy_above_hull_meV_per_atom": 0, "magnetic_order": "none"}, "repeats": [{"of": "the study of a defect", "report": ["With r²SCAN+rVV10, our DFT code recomputed the charge states that are stable or nearly so, on VASP's structures, with its own PAW files and elemental energies. The conditions of growth, the permittivity and HSE06's shift of the band edges weren't recomputed. Our DFT code's orbitals weren't examined, so VASP's runs decide which states count, and which of them move with a band edge. VASP's values are in brackets. Counting from the valence-band top, it has (+1/−1) at 0.11 eV (0.10 eV). The defect's formation energy in mid-gap is 4.36 eV (4.18 eV)."], "run_times": {"this_calculation": ["Our DFT code, r²SCAN+rVV10 single point, 4 runs (48 atoms, 1 k-point): from 52 s to 1.8 min (spin-polarised) on 4 vCPUs (Intel Xeon), summing to 4.6 min.", "pydefect, finite-size charge corrections, 2 runs: 2 s each on 4 vCPUs (AMD EPYC).", "Our DFT code, r²SCAN+rVV10 single point with band energies (12 atoms, 72 k-points, bands at 4 k-points): 29 s on 4 vCPUs (Intel Xeon).", "Our DFT code, r²SCAN+rVV10 single point with band energies (12 atoms, 72 k-points, bands at 26 k-points): 12 s on 16 vCPUs (Intel Xeon).", "Together these used 24 vCPU-minutes."]}}], "notes_on_the_results": {"notes": ["Aligned by the mean electrostatic potential, HSE06's valence-band top lies 0.23 eV below r²SCAN+rVV10's, and its conduction-band bottom 0.03 eV above r²SCAN+rVV10's, whose gap is 0.83 eV with the supercell's settings. These values leave out spin–orbit coupling, which narrows the ground state's gap by 0.25 eV. Unless it is said below, a deep level stays put while those edges move, so its depth changes by that edge's shift.", "The level (+1/−1) takes more than one electron at once, but there the charge 0 lies 0.10 eV higher by a hydrogen-like estimate, so near that a negative U isn't shown.", "At a charge of −1, it has 3 Ag at 2.12 to 2.30 Å, where Te had 4 Ag at 2.79 to 3.04 Å (of which 1 Ag is now 4.17 Å away), and lies 0.6 Å off the site, and one Ag atom has moved 1.8 Å towards the defect's site. At a charge of +1, it has 1 Te at 2.07 Å, 2 Ag at 2.27 Å and 1 Tl at 2.47 Å, where Te had 4 Ag at 2.79 to 3.04 Å (of which 2 Ag are now 4.34 to 5.69 Å away), and lies 2.4 Å off the site, and 2 Ag atoms have moved 0.8 to 1.0 Å away from the defect's site.", "At a charge of −1 at least one starting structure didn't settle, or rearranged the whole cell, and is left out.", "The level (+1/−1) lies so near the valence-band top that the charge +1 may not be stable. At a charge of +1 it has moved so far that it is really an interstitial beside a vacancy. Only the nearest neighbours are listed, so longer bonds may be left out."]}, "run_times": {"this_property": ["Our DFT code, r²SCAN single point, 2 runs (12 atoms): 9 s (45 k-points) and 13 s (128 k-points) on 4 vCPUs (Intel Xeon 6975P-C).", "Our DFT code, r²SCAN single point with band energies, 5 runs (12 atoms, 72 k-points): from 12 s (bands at 10 k-points) to 38 s (bands at 87 k-points) on 4 vCPUs, summing to 1.9 min.", "Our DFT code, HSE06 single point with band energies (12 atoms, 54 k-points, bands at 8 k-points): 5.2 min on 16 vCPUs (AMD EPYC).", "Our DFT code, HSE06 single point (12 atoms, 54 k-points): 2.1 min on 16 vCPUs (AMD EPYC).", "Our DFT code, r²SCAN single point with band energies (12 atoms, 72 k-points, bands at 4 k-points): 17 s on 4 vCPUs (AMD EPYC).", "Our DFT code, r²SCAN DFPT Γ-point phonons, permittivity and Born charges with their ground state (12 atoms, 72 k-points, 270-point k-mesh for the density and further k-points of its own for the field's response): 3.3 min on 16 vCPUs (AMD EPYC).", "pydefect, finite-size charge corrections, 9 runs: 2 to 3 s each on 4 vCPUs, summing to 23 s.", "Its runs, timed or not, include those on the perfect crystal, and any on an element, but not those behind its hull of competing phases."]}}